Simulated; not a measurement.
{"material": "amorphous SiO₂/largely crystalline HfO₂ with an oxide layer of 75% Sn and 25% Ga", "family": "dipole layers between amorphous silica and largely crystalline hafnia", "design": {"dopant": "Sn", "codopant": "Ga", "share": 25}, "added_cations_1e14_per_cm2": {"Ga": 1.81, "Sn": 5.44}, "method": "Learned potentials made this structure. NEP89 quenched the two films, and PET-MAD relaxed them, and then, with every mass set to 25 u, melted the middle of the stack at 5000 K, held it at 3200 K for 4.5 ps, cooled it to 1400 K in 9 ps and then to 100 K, and relaxed it. r²SCAN at 500 eV (PAW, Γ point, dipole correction) then relaxed it for up to 12 steps, towards 0.12 eV/Å. Atoms tagged 0 stayed where the potentials put them, and those tagged 2 moved as one body. The undoped stacks' and crystalline oxides' values were calculated beforehand in the DFT code, with the same PAW files. A threshold shift is the vacuum step of a blank, which is the same stack with a layer of HfO₂, less this stack's.", "check_against_measurements": "This method missed its check: for six elements, differences between mean shifts were 0.32 V off, where 0.25 was allowed and predicting no change gives 0.44. That supports a large change's direction, and not its size. The other quantities are unchecked. No measured shift was compared for Ga. No measured shift was compared for Sn.", "limits": "There is no silicon channel, gate metal or fixed charge, and the layer was put at the interface by hand. The potentials have no explicit long-range electrostatics. PET-MAD's energies favour large dipoles more than r²SCAN's do, so it probably exaggerates differences between layers. The slab's free faces can set its gap. The melt's height is fixed by an assumed volume for each oxide, which the added thickness mostly repeats.", "note": "This is one small glass. Its step scatters from glass to glass by 0.6 to 1.2 V, depending on the layer, so only the mean of many is a prediction. A state's shares are as the DFT code divides it among the atoms, and another division would give other shares.", "zero_of_the_shifts": "The blank only adds HfO₂ to HfO₂, which should shift nothing, yet its vacuum step lies 0.26 ± 0.05 V from that of the stack with no layer, for an unknown cause. So the zero of these shifts is unsure by about that much, and those from the blank were mostly more negative than the measured ones.", "threshold_shift_of_all_cells_V": {"mean": 0.114, "standard_error": 0.069, "cells": 120, "mean_from_the_stack_with_no_layer": 0.375}, "r2SCAN": {"vacuum_step_hafnia_less_silica_eV": -1.336, "slab_gap_eV": 2.943, "highest_filled_state_shares": {"O": 0.95, "Si": 0.0, "Hf": 0.04, "Sn": 0.0, "Ga": 0.0}, "lowest_empty_state_shares": {"O": 0.59, "Si": 0.04, "Hf": 0.02, "Sn": 0.32, "Ga": 0.03}, "threshold_shift_V": 0.569, "largest_force_left_eV_per_angstrom": 0.084, "dopants": {"Ga": {"effective_coordination_number": 4.07, "oxygen_bond_angstrom": 1.886, "share_of_its_oxygens_on_Si": 0.33, "share_of_its_oxygens_on_Hf": 0.44}, "Sn": {"effective_coordination_number": 4.79, "oxygen_bond_angstrom": 2.02, "share_of_its_oxygens_on_Si": 0.48, "share_of_its_oxygens_on_Hf": 0.44}}, "Si_O_Si_bridges": 41, "oxygens_on_one_Si": 15, "O_O_bonds": 0}, "structure_from_the_learned_potentials": {"cell_angstrom": [10.5, 10.5, 29.0], "elements": "O Si Si O O Si Si O O Si O O O O O O Si Si O O O O O Si O O O O O Si O O Si Si Si O O O O O Si O Si O O Si O Si O O O O O O Si Si Si O Si O Si O O O O O Si Si Si O O O O O Hf O O O O O Hf O Hf O Hf O O O O Hf O O O O O Hf O Hf Hf O Hf O O Hf Hf O O O O Hf O O Hf O O Hf Hf O Hf Hf O Hf Hf O O O Hf O O O O Hf O Hf O O Hf Hf O O O O O O O O O Sn Ga O O Ga Sn O O O O O Sn Sn Sn O Sn O O O O", "tags": "10001001011011011111001100001111101001110010110010011001110010110010011122221221212122121122222112222121121211221221121211111121211221122211111111111111111111111111111", "positions_angstrom": [[1.608, 4.833, 9.809], [0.858, 0.258, 6.484], [0.683, 7.931, 6.136], [0.767, 7.976, 7.766], [5.314, 3.253, 11.502], [5.648, 7.048, 6.391], [1.409, 3.101, 6.549], [6.116, 5.797, 11.771], [6.904, 7.275, 5.338], [6.912, 0.849, 14.416], [7.447, 7.072, 13.984], [8.52, 2.298, 8.012], [0.084, 6.829, 14.364], [6.594, 1.466, 12.96], [2.857, 6.079, 7.856], [0.465, 6.911, 11.116], [4.834, 4.8, 11.439], [6.724, 2.839, 12.156], [8.139, 7.942, 11.019], [1.725, 9.12, 10.206], [10.346, 3.455, 6.291], [1.143, 9.414, 5.602], [3.492, 3.939, 15.095], [8.345, 9.29, 10.172], [4.306, 6.373, 5.735], [8.108, 4.556, 6.79], [7.948, 8.412, 7.423], [8.141, 2.042, 5.538], [3.141, 9.587, 15.007], [8.224, 3.068, 9.446], [8.721, 5.507, 12.568], [4.258, 4.928, 9.932], [4.654, 9.852, 15.672], [8.178, 8.204, 5.802], [9.148, 0.062, 12.605], [1.36, 10.481, 8.007], [1.685, 6.778, 5.608], [1.223, 2.498, 10.962], [6.873, 9.484, 9.426], [2.316, 8.223, 12.588], [8.206, 0.493, 6.092], [6.148, 6.028, 7.539], [0.818, 2.283, 12.564], [6.993, 0.261, 7.187], [3.745, 5.049, 12.646], [1.814, 7.791, 11.145], [1.627, 2.932, 8.136], [8.802, 3.104, 6.615], [9.782, 9.338, 9.373], [5.395, 8.51, 7.12], [6.852, 3.969, 9.041], [9.788, 3.675, 9.658], [2.969, 6.991, 10.356], [9.749, 0.4, 6.606], [2.838, 5.842, 6.262], [0.934, 3.389, 9.61], [6.978, 5.635, 13.188], [7.052, 3.952, 13.295], [6.639, 9.308, 7.855], [1.596, 1.596, 5.916], [3.944, 5.264, 14.261], [2.412, 4.269, 5.976], [8.324, 0.017, 11.234], [7.821, 2.633, 10.946], [9.667, 7.594, 5.613], [8.064, 9.692, 5.097], [2.925, 5.691, 9.428], [0.899, 9.18, 8.857], [7.376, 5.182, 8.107], [8.478, 5.994, 8.994], [3.058, 6.458, 14.913], [4.531, 0.769, 16.443], [4.668, 6.527, 22.091], [4.338, 8.277, 23.902], [3.19, 10.027, 23.476], [7.147, 4.777, 23.856], [8.935, 10.038, 18.225], [9.591, 8.28, 23.9], [7.19, 10.031, 21.897], [0.81, 4.784, 20.189], [0.526, 1.278, 22.37], [0.594, 9.274, 15.174], [5.783, 4.777, 22.378], [8.628, 8.297, 20.042], [3.193, 3.027, 23.474], [1.895, 4.783, 23.852], [0.806, 3.031, 18.29], [7.196, 6.521, 21.895], [6.107, 4.861, 20.057], [7.51, 10.079, 19.783], [4.666, 3.027, 22.083], [4.664, 10.03, 22.092], [9.917, 6.531, 22.087], [1.894, 1.278, 23.842], [9.59, 4.783, 23.903], [2.234, 9.956, 19.777], [6.078, 8.257, 20.28], [8.446, 6.528, 23.48], [5.781, 1.28, 22.381], [9.588, 1.273, 23.898], [8.444, 3.028, 23.485], [3.372, 4.652, 19.983], [1.94, 3.031, 21.89], [2.186, 3.022, 19.801], [6.642, 6.848, 16.035], [7.196, 3.028, 21.898], [3.332, 1.337, 19.818], [9.916, 3.032, 22.094], [3.608, 9.851, 18.306], [10.179, 1.175, 18.471], [9.91, 10.028, 22.081], [7.149, 8.277, 23.848], [10.054, 8.285, 18.593], [1.94, 10.025, 21.889], [1.945, 6.527, 21.89], [7.448, 3.021, 19.744], [7.539, 6.546, 19.76], [4.335, 1.282, 23.902], [4.857, 8.268, 18.612], [3.192, 6.526, 23.478], [0.796, 1.251, 20.191], [4.828, 1.096, 18.409], [2.298, 6.463, 19.763], [1.239, 1.503, 16.241], [0.551, 3.724, 13.309], [8.671, 1.392, 19.858], [0.531, 4.782, 22.375], [0.957, 6.563, 18.265], [1.897, 8.28, 23.847], [8.255, 4.932, 15.475], [0.791, 8.288, 20.226], [8.444, 10.027, 23.478], [7.147, 1.282, 23.857], [10.117, 4.846, 18.46], [6.491, 7.057, 18.097], [4.337, 4.773, 23.897], [0.53, 8.281, 22.372], [5.779, 8.279, 22.378], [8.301, 8.041, 16.171], [6.121, 1.264, 20.257], [8.643, 4.71, 19.939], [8.672, 3.181, 17.86], [8.294, 10.454, 14.058], [3.333, 8.188, 20.08], [3.378, 3.217, 17.861], [9.91, 1.467, 12.631], [5.836, 10.157, 14.604], [4.832, 4.648, 18.423], [7.384, 3.513, 16.465], [5.547, 5.738, 14.393], [5.123, 8.39, 16.333], [1.669, 0.343, 14.907], [1.889, 7.914, 14.442], [3.876, 6.44, 18.278], [6.0, 2.846, 18.275], [1.862, 1.374, 13.401], [9.94, 9.161, 12.798], [0.456, 4.539, 16.175], [9.154, 6.326, 10.804], [9.938, 4.919, 14.412], [2.039, 3.314, 16.324], [6.134, 10.032, 18.358], [9.158, 8.344, 14.451], [7.188, 1.916, 15.572], [6.12, 4.91, 16.835], [0.874, 9.991, 18.284], [8.99, 6.52, 18.26]]}, "structure_after_r2SCAN": {"cell_angstrom": [10.5, 10.5, 29.0], "elements": "O Si Si O O Si Si O O Si O O O O O O Si Si O O O O O Si O O O O O Si O O Si Si Si O O O O O Si O Si O O Si O Si O O O O O O Si Si Si O Si O Si O O O O O Si Si Si O O O O O Hf O O O O O Hf O Hf O Hf O O O O Hf O O O O O Hf O Hf Hf O Hf O O Hf Hf O O O O Hf O O Hf O O Hf Hf O Hf Hf O Hf Hf O O O Hf O O O O Hf O Hf O O Hf Hf O O O O O O O O O Sn Ga O O Ga Sn O O O O O Sn Sn Sn O Sn O O O O", "tags": "10001001011011011111001100001111101001110010110010011001110010110010011122221221212122121122222112222121121211221221121211111121211221122211111111111111111111111111111", "positions_angstrom": [[1.689, 4.779, 9.848], [0.858, 0.258, 6.484], [0.683, 7.931, 6.136], [0.767, 7.976, 7.766], [5.396, 3.101, 11.404], [5.648, 7.048, 6.391], [1.409, 3.101, 6.549], [6.332, 5.597, 11.56], [6.904, 7.275, 5.338], [7.092, 0.624, 14.258], [7.698, 6.887, 13.747], [8.52, 2.298, 8.012], [0.333, 6.621, 14.129], [6.677, 1.288, 12.852], [2.857, 6.079, 7.856], [0.578, 6.872, 11.002], [4.994, 4.667, 11.268], [6.801, 2.659, 12.058], [8.236, 7.84, 10.96], [1.791, 9.092, 10.164], [10.346, 3.455, 6.291], [1.143, 9.414, 5.602], [3.764, 3.684, 14.799], [8.371, 9.216, 10.146], [4.306, 6.373, 5.735], [8.108, 4.556, 6.79], [7.948, 8.412, 7.423], [8.141, 2.042, 5.538], [3.384, 9.326, 14.848], [8.254, 3.07, 9.422], [8.917, 5.273, 12.362], [4.337, 4.832, 9.804], [4.917, 9.584, 15.459], [8.178, 8.204, 5.802], [9.33, -0.051, 12.5], [1.36, 10.481, 8.007], [1.685, 6.778, 5.608], [1.313, 2.349, 10.82], [6.894, 9.439, 9.429], [2.46, 8.124, 12.514], [8.206, 0.493, 6.092], [6.148, 6.028, 7.539], [1.016, 2.092, 12.421], [6.993, 0.261, 7.187], [3.923, 4.993, 12.465], [1.927, 7.749, 11.066], [1.627, 2.932, 8.136], [8.802, 3.104, 6.615], [9.803, 9.333, 9.356], [5.395, 8.51, 7.12], [6.852, 3.969, 9.041], [9.825, 3.693, 9.661], [3.094, 6.949, 10.298], [9.749, 0.4, 6.606], [2.838, 5.842, 6.262], [0.973, 3.364, 9.594], [7.193, 5.447, 12.98], [7.211, 3.774, 13.157], [6.639, 9.308, 7.855], [1.596, 1.596, 5.916], [4.184, 5.08, 14.073], [2.412, 4.269, 5.976], [8.381, -0.08, 11.223], [7.881, 2.466, 10.846], [9.667, 7.594, 5.613], [8.064, 9.692, 5.097], [2.993, 5.633, 9.402], [0.899, 9.18, 8.857], [7.376, 5.182, 8.107], [8.531, 5.983, 8.909], [3.285, 6.204, 14.83], [4.819, 0.536, 16.174], [5.133, 6.266, 21.77], [4.803, 8.015, 23.581], [3.654, 9.766, 23.156], [7.612, 4.516, 23.535], [9.371, 9.777, 17.884], [10.056, 8.019, 23.579], [7.654, 9.769, 21.576], [1.253, 4.535, 19.866], [0.991, 1.016, 22.049], [0.823, 9.039, 15.017], [6.247, 4.515, 22.057], [9.07, 8.05, 19.714], [3.657, 2.765, 23.153], [2.36, 4.521, 23.532], [1.196, 2.78, 17.988], [7.66, 6.26, 21.574], [6.54, 4.61, 19.748], [7.958, 9.833, 19.448], [5.13, 2.766, 21.762], [5.129, 9.769, 21.771], [10.382, 6.269, 21.766], [2.358, 1.016, 23.522], [10.055, 4.521, 23.582], [2.66, 9.694, 19.469], [6.533, 8.009, 19.971], [8.91, 6.266, 23.159], [6.245, 1.018, 22.06], [10.053, 1.012, 23.577], [8.909, 2.767, 23.164], [3.805, 4.385, 19.708], [2.405, 2.77, 21.569], [2.604, 2.768, 19.489], [6.952, 6.599, 15.779], [7.661, 2.766, 21.577], [3.77, 1.097, 19.501], [10.381, 2.77, 21.773], [4.043, 9.589, 18.03], [10.648, 0.878, 18.112], [10.375, 9.766, 21.76], [7.614, 8.016, 23.527], [10.473, 8.019, 18.263], [2.405, 9.763, 21.568], [2.409, 6.266, 21.569], [7.888, 2.767, 19.426], [7.974, 6.292, 19.459], [4.8, 1.02, 23.581], [5.272, 8.003, 18.345], [3.657, 6.265, 23.157], [1.243, 0.974, 19.856], [5.258, 0.833, 18.119], [2.709, 6.215, 19.449], [1.498, 1.27, 15.986], [0.853, 3.534, 13.174], [9.118, 1.148, 19.486], [0.996, 4.52, 22.054], [1.38, 6.318, 17.932], [2.362, 8.018, 23.526], [8.523, 4.738, 15.244], [1.235, 8.023, 19.897], [8.908, 9.765, 23.158], [7.611, 1.02, 23.536], [10.513, 4.598, 18.158], [6.892, 6.785, 17.818], [4.802, 4.512, 23.576], [0.995, 8.02, 22.051], [6.243, 8.017, 22.057], [8.623, 7.786, 15.943], [6.576, 1.001, 19.935], [9.077, 4.453, 19.661], [9.022, 3.013, 17.543], [8.516, 10.297, 13.945], [3.763, 7.93, 19.798], [3.732, 3.011, 17.55], [10.068, 1.362, 12.543], [6.085, 9.867, 14.376], [5.214, 4.392, 18.16], [7.666, 3.293, 16.228], [5.774, 5.583, 14.17], [5.419, 8.13, 16.1], [1.922, 0.079, 14.672], [2.138, 7.662, 14.346], [4.277, 6.185, 18.006], [6.384, 2.608, 17.987], [2.062, 1.118, 13.173], [10.168, 9.069, 12.615], [0.764, 4.31, 15.933], [9.291, 6.25, 10.678], [10.202, 4.727, 14.21], [2.348, 3.073, 16.063], [6.566, 9.776, 18.034], [9.424, 8.165, 14.229], [7.401, 1.684, 15.408], [6.391, 4.67, 16.533], [1.328, 9.706, 17.947], [9.403, 6.26, 17.955]]}, "run_times": ["melt and quench of 2 cells with the learned potential PET-MAD, 64 runs (167 atoms): 2,105 to 6,058 s each on 4 vCPUs (AMD EPYC, Intel Xeon).", "r²SCAN relaxation, 128 runs (167 atoms): 113 to 1,350 s each on 16 vCPUs (AMD EPYC, Intel Xeon).", "HSE06 single point, 4 runs (167 atoms): 551 to 1,048 s each on 16 vCPUs (Intel Xeon)."]}